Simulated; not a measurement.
{"formula": "MnS", "space_group": "F-43m", "property": "the electronic and static permittivities, Born charges and optical vibrations at Γ", "method": {"name": "the dielectric response, starting from the crystal as relaxed in r²SCAN+D4", "program": "our DFT code", "run_in": "r²SCAN+D4, with HSE06's ε∞", "by_quantity": ["birefringence: HSE06, on the structure from r²SCAN+D4, of the electrons alone, at long wavelengths; in size", "electronic permittivity: HSE06, on the structure from r²SCAN+D4", "refractive index: HSE06, on the structure from r²SCAN+D4, of the electrons alone, at long wavelengths"], "in_general": "Perturbation theory gives the electronic permittivity and, except in most magnets, the Born charges. Where it can't take the ground state's functional, another stands in. Harmonic vibrations give the ions' part. Against measurements, r²SCAN's electronic permittivity was typically 5% off (HSE06's 2%), at worst 31% high or 66% low, and the top frequency 3%. Across 120 crystals, r²SCAN's static permittivity was typically 4% off below 20, and 21% above. Our DFT code gives the electrons' response and force constants. A repeat uses VASP. Our own scripts take slopes where runs give only forces or Berry phases, impose symmetry and sum rules, find the modes, and apply Gonze and Lee's formulas."}, "structure": {"cell": {"a": 5.515}, "sites": [["Mn", "4a", 0, 0, 0], ["S", "4c", 0.25, 0.25, 0.25]], "relaxed_in": "r²SCAN+D4", "starting_structure": "a measured one from the Crystallography Open Database"}, "values": {"electronic_permittivity": "5.13 (in HSE06, on the structure from r²SCAN+D4)", "static_permittivity": 7.5, "refractive_index": "2.265 (in HSE06, on the structure from r²SCAN+D4)", "birefringence": "0 (in HSE06, on the structure from r²SCAN+D4)", "lowest_optical_vibration_at_Γ_in_cm⁻¹": "292 (in r²SCAN+D4)", "highest_vibration_at_Γ_without_the_longitudinal_shift_in_cm⁻¹": "292 (in r²SCAN+D4)", "highest_vibration_at_Γ_with_the_longitudinal_shift_in_cm⁻¹": 354}, "notes_on_the_results": {"notes": ["Our DFT code calculated the vibrations at Γ and the Born charges in r²SCAN+D4, from the forces and the Berry phases with atoms moved, for the relaxed crystal, in its magnetic order and averaged over that order's domains. Perturbation theory here doesn't take that functional with spin, so the electronic permittivity is HSE06's, on the same structure. The field's k-mesh was a little too coarse. So the response is corrected by half of the change that PBEsol+U shows from that mesh to a converged one, since HSE06's electronic permittivity changed by about that share in our tests. Uncorrected, its mean is 5.07. In our tests HSE06's electronic permittivity was 5% below the measured one in MnO, and 7 to 25% below PBEsol+U's in four oxides.", "Electronic permittivity ε∞, with the ions held: 5.13. Well below the gap and above the vibrations, the mean gives a refractive index of 2.265.", "Born charges in e, as means over directions: Mn +1.88, S −1.88.", "Static permittivity, with the ions free and the cell held: 7.54. The ions' part comes from the vibration at 292 cm⁻¹, whose kinetic energy is 63% S and 37% Mn.", "Optical vibrations at Γ, without the longitudinal shift, in cm⁻¹: 292* (×3). Those marked * are infrared-active. With the field that a long polar wave brings, the highest frequency in any direction is 354 cm⁻¹.", "For comparison, the crystal was relaxed again and calculated wholly in PBEsol, with a U of 3.9 eV on Mn, without dispersion forces. Its volume there is 5.0% larger. That gives a mean electronic permittivity of 5.39 and a static one of 7.85, with the lowest vibration at 284 cm⁻¹."], "on_the_method": {"caveats": ["Our DFT code calculated the vibrations at Γ and the Born charges in r²SCAN+D4, from the forces and the Berry phases with atoms moved, for the relaxed crystal, in its magnetic order and averaged over that order's domains. Perturbation theory here doesn't take that functional with spin, so the electronic permittivity is HSE06's, on the same structure. The field's k-mesh was a little too coarse. So the response is corrected by half of the change that PBEsol+U shows from that mesh to a converged one, since HSE06's electronic permittivity changed by about that share in our tests. Uncorrected, its mean is 5.07. In our tests HSE06's electronic permittivity was 5% below the measured one in MnO, and 7 to 25% below PBEsol+U's in four oxides."]}}, "run_times": {"this_calculation": ["Our DFT code, r²SCAN+D4 finite-difference Γ-point phonons with their ground state (8 atoms, 5×5×5 k-mesh, spin-polarised): 4.0 min on 16 vCPUs (Intel Xeon).", "Our DFT code, r²SCAN+D4 single point with Berry-phase polarisation, 2 runs (8 atoms, 6×6×6 k-mesh, spin-polarised): 62 to 99 s each on 4 vCPUs (AMD EPYC).", "Our DFT code, r²SCAN+D4 single point with Berry-phase polarisation, 3 runs (8 atoms, 6×6×6 k-mesh, spin-polarised): 29 to 49 s each on 16 vCPUs (AMD EPYC), summing to 2.0 min.", "Our DFT code, HSE06 single point (8 atoms, 32 k-points, spin-polarised): 27 s on 16 vCPUs (AMD EPYC).", "Our DFT code, HSE06 DFPT permittivity and Born charges with their ground state (8 atoms, 32 k-points, spin-polarised): 9.1 min on 16 vCPUs (AMD EPYC).", "Our DFT code, PBEsol+U single point, 3 runs (8 atoms, spin-polarised): from 12 s to 27 s (both of those: 245 k-points) on 4 vCPUs, summing to 59 s.", "Our DFT code, PBEsol+U single point with band energies, 4 runs (8 atoms, 245 k-points, spin-polarised): from 18 s (bands at 23 k-points) to 46 s (bands at 3 k-points) on 4 vCPUs, summing to 2.2 min.", "Our DFT code, PBEsol+U DFPT permittivity and Born charges with their ground state (8 atoms, 32 k-points, spin-polarised): 51 s on 4 vCPUs (AMD EPYC).", "Our DFT code, PBEsol+U DFPT permittivity and Born charges with their ground state (8 atoms, 5×5×5 k-mesh, 6×6×6 k-mesh for the field's response in a reduced basis, spin-polarised): 2.1 min on 16 vCPUs (Intel Xeon).", "Our DFT code, PBEsol+U relaxation (8 atoms, 75 k-points, spin-polarised, 5 steps): 44 s on 4 vCPUs (Intel Xeon).", "Our DFT code, PBEsol+U DFPT Γ-point phonons, permittivity and Born charges with their ground state (8 atoms, 75 k-points, 144-point k-mesh for the field's response in a reduced basis, spin-polarised): 3.1 min on 16 vCPUs (Intel Xeon).", "Together these used 6.0 vCPU-hours."]}}